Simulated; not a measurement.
{"formula": "Rb4BaU3O12", "space_group": "Im-3m", "property": "electric field gradients and quadrupole couplings", "method": {"name": "r²SCAN", "program": "dft", "known_error": "In our tests on 74 crystals, 83 quadrupole couplings of various elements lay typically 10% from the measured ones, and within 25% four times in five, though small ones can be far off."}, "notes": ["The gradients are for atoms at rest. Vzz is the tensor's principal value of largest size. A coupling is the size of eQVzz/h, for the isotope's tabulated quadrupole moment Q (Stone, IAEA, INDC(NDS)-0833, 2021). A site's number counts its element's sites in the structure's order. The gradients are calculated with harder PAW data than usual, which can change the gradients at elements other than U by about a tenth.", "Spin–orbit coupling is left out, which can move the gradients at and beside U. In our tests it moved some heavy elements' by next to nothing, and Bi's in Bi₂Se₃ by over half.", "The remaining notes are on the crystal's structure and ground state.", "Where empty 5f levels set the gap, that in r²SCAN can be far narrower than a hybrid functional's, and we haven't tested it against measurement.", "With spin–orbit coupling a gap in r²SCAN is usually too narrow, so it needn't be nearer the real one than the gap without."], "structure": {"cell": {"a": 8.884}, "sites": [["Rb", "8c", 0.25, 0.25, 0.25], ["Ba", "2a", 0, 0, 0], ["U", "6b", 0, 0.5, 0.5], ["O", "12d", 0.25, 0, 0.5], ["O", "12e", 0.2854, 0, 0]], "relaxed_in": "r²SCAN", "starting_structure": "a calculated one from the Alexandria database"}, "values": {"sites": {"Rb": {"Vzz_1e21_V_per_m2": 4.56, "asymmetry": 0.0, "isotope": "87Rb", "quadrupole_coupling_size_MHz": 14.7, "highest_NQR_line_MHz": 7.36}, "Ba": {"Vzz_1e21_V_per_m2": 0.0}, "U": {"Vzz_1e21_V_per_m2": 41.7, "asymmetry": 0.0, "Vzz_axis": "along ⟨100⟩ (towards a neighbouring O)"}, "O1": {"Vzz_1e21_V_per_m2": 2.48, "asymmetry": 0.0, "isotope": "17O", "quadrupole_coupling_size_MHz": 1.54, "highest_NQR_line_MHz": 0.461}, "O2": {"Vzz_1e21_V_per_m2": 1.23, "asymmetry": 0.0, "isotope": "17O", "quadrupole_coupling_size_MHz": 0.764, "highest_NQR_line_MHz": 0.229}}}, "ground_state": {"method": "r²SCAN", "program": "dft", "energy_above_hull_meV_per_atom": 20, "magnetic_order": "none"}, "notes_on_the_results": {"notes": ["Among the atoms of U, Vzz lies along 3 different directions."]}, "run_times": {"this_property": ["r²SCAN single point with electric field gradients (20 atoms, 5×5×5 k-mesh, 800 eV cutoff): 2.1 min on 4 vCPUs (Intel Xeon)."]}}